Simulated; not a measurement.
{"formula": "TbNiC2", "space_group": "Amm2", "property": "phonon-limited electrical resistivity", "method": {"name": "Harmonic phonons and their coupling to the electrons by linear response in r²SCAN, without spin–orbit coupling, and then the Boltzmann equation, whose result our own script scales to the converged plasma energy", "program": "our DFT code", "known_error": "In our tests it gave 0.35 to 1.6 times the measured resistivities of 37 compounds, and typically 0.85 times, but no crystal in those tests has 4f moments."}, "notes": ["The mesh of phonons stands for a supercell 11 Å wide. The electrons' smearing of 0.4 eV, with which the phonons were calculated, can hide a weak charge-density wave. For the sums over the Fermi surface, the phonons and their coupling were interpolated onto a much denser mesh.", "The resistivity that is given without an axis is the inverse of the conductivity's mean over directions, the mean free path is a mean too, and the plasma energy a root mean square.", "The 4f moments of Tb, which would scatter the carriers too, are left out.", "In our tests on 20 superconductors, λ in r²SCAN was typically 1.5 times the value inferred from experiment.", "The remaining notes are on the crystal's structure and ground state.", "Tb is calculated as trivalent, with its 4f electrons held in the core, so their moment and levels are left out. Its PAW file is pslibrary's, regenerated with an added f projector that was set by agreement with VASP."], "caution": "Some of these results are doubtful; see the notes after them.", "values": {"resistivity_300K_microohm_cm": 66, "resistivity_by_axis_300K_microohm_cm": {"a": 37, "b": 94, "c": 140}, "resistivity_rise_300K_percent_per_K": 0.4, "resistivity_77K_microohm_cm": 9.0, "resistivity_of_8nm_wire_along_best_of_three_axes_300K_microohm_cm": 47, "current_weighted_mean_free_path_300K_nm": 4.2, "drude_lifetime_300K_fs": 7.2, "electronic_thermal_conductivity_by_wiedemann_franz_300K_W_per_m_K": 11, "plasma_energy_eV": 3.2, "plasma_energy_by_axis_eV": {"a": 4.5, "b": 2.5, "c": 1.9}, "root_mean_square_fermi_speed_1e6_m_per_s": 0.41, "states_of_both_spins_at_fermi_level_per_eV_per_atom": 0.28, "electron_phonon_coupling_lambda": 0.55, "transport_electron_phonon_coupling": 0.68, "phonon_energy_below_which_half_of_the_transport_coupling_lies_meV": 19, "phonon_energy_below_which_half_of_the_resistivity_at_77K_lies_meV": 9.5}, "structure": {"cell": {"a": 3.627, "b": 4.483, "c": 5.991}, "sites": [["Tb", "2a", 0, 0, 0], ["Ni", "2b", 0.5, 0, 0.3901], ["C", "4e", 0.5, 0.1524, 0.6996]], "relaxed_in": "r²SCAN", "starting_structure": "a calculated one from the Materials Project"}, "ground_state": {"method": "r²SCAN", "program": "our DFT code", "energy_above_hull_meV_per_atom": 0, "magnetic_order_without_4f_moments": "none"}, "notes_on_the_results": {"notes": ["In μΩ cm, the resistivity is 1207 times the transport coupling, λ_tr, over the square of the plasma energy in eV, times 0.87 for how fully 300 K excites the phonons, and times 0.94 for the rest: the current favours the states that scatter least, and the bands change within kT of the Fermi level. The rise with temperature and the value at 77 K are by Ziman's formula, which at 77 K lay 10 to 80% above the full Boltzmann equation in our tests.", "The wire is a square one along a, the best of three directions at right angles, whose walls scatter every electron diffusely. Wires in other directions may differ: in our two tests on cubic metals, they gave up to 7% more in NiAl, and about twice as much in ReO₃.", "The mean free path isn't scaled to the converged plasma energy, and its convergence with the mesh for the Fermi surface wasn't checked. With an eighth of the points on the mesh for the Fermi surface, the resistivity comes out 3% lower, and changes by up to 3% along single directions, and the wire's differs by 2%. The full mesh's density of states is within 3% of the converged one. The phonons' own mesh wasn't refined. At q = (0, 0, 1), q = (0, 0.5, 0.5), q = (0.5, 0, 1) and q = (0.5, 0.5, 0.5) in the reciprocal axes of the cell that is given, where a distortion would double the primitive cell, the phonons are merely interpolated, so an instability there could be missed."]}, "run_times": {"this_property": ["Our DFT code, r²SCAN single point (4 atoms, 180 k-points): 10 s on 4 vCPUs (Intel Xeon).", "Our DFT code, r²SCAN relaxation (4 atoms, 800 k-points, 4 steps): 16 s on 4 vCPUs (Intel Xeon).", "Our DFT code, r²SCAN relaxation (4 atoms, 4,050 k-points, 3 steps): 21 s on 16 vCPUs (Intel Xeon).", "Our DFT code, r²SCAN DFPT electron–phonon coupling with its ground state, Boltzmann resistivity and Eliashberg equations (4 atoms, 972 k-points, 36-point q-mesh, 18,432-point fine k- and q-mesh): 9.6 min on 60 vCPUs (Intel Xeon).", "Together these used 9.7 vCPU-hours."]}}